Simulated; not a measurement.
{"formula": "C10H10Br4Cl2CuN2", "space_group": "C2/c", "property": "refractive index and optical absorption", "method": {"name": "r²SCAN+rVV10 by independent particles, moved to HSE06's gap, without excitons, local fields, phonons or spin–orbit coupling", "program": "dft", "known_error": "We have no test on magnets, and in our tests on 54 other crystals with direct gaps over 1.2 eV, it missed the refractive index measured below the gap by 3% on average."}, "notes": ["The onsets share the error of HSE06's gap. In our tests on 44 magnetic insulators of 3d metals, HSE06 missed the measured gap, mostly an edge of absorption, by 0.7 eV on average, and was usually too wide.", "Coordinates of k are in the reciprocal axes of the conventional cell.", "The remaining notes are on the crystal's structure and ground state.", "r²SCAN binds monovalent Cu in halides too weakly against divalent Cu and the metal, by 0.3 to 0.5 eV for each Cu atom in our tests against measurement. So it makes the real CuCl, CuBr and CuI unstable, and halides with less Cu too stable.", "Without a U, the gap in r²SCAN+rVV10 of a compound with moments on an open d shell can be several times too narrow.", "r²SCAN+rVV10 can choose the wrong magnetic order, or give one to a crystal that really has none."], "caution": "Some of these results are doubtful; see the notes after them.", "structure": {"cell": {"a": 16.899, "b": 7.437, "c": 13.594, "beta": 99.36}, "sites": [["N", "8f", 0.101, 0.2012, 0.1141], ["H", "8f", 0.0131, 0.2269, 0.9897], ["H", "8f", 0.063, 0.2552, 0.1579], ["H", "8f", 0.0996, 0.0854, 0.877], ["H", "8f", 0.1904, 0.1748, 0.236], ["H", "8f", 0.2143, 0.467, 0.8662], ["Cu", "4e", 0, 0.5542, 0.25], ["C", "8f", 0.0734, 0.1798, 0.0165], ["C", "8f", 0.1213, 0.1013, 0.9559], ["C", "8f", 0.1747, 0.1505, 0.1568], ["C", "8f", 0.1983, 0.0475, 0.9988], ["C", "8f", 0.2258, 0.0728, 0.1], ["Br", "8f", 0.0812, 0.3401, 0.3523], ["Br", "8f", 0.0978, 0.255, 0.6986], ["Cl", "8f", 0.2389, 0.4524, 0.5738]], "relaxed_in": "r²SCAN+rVV10", "starting_structure": "a measured one from the Crystallography Open Database"}, "values": {"refractive_index_at_long_wavelengths": 1.8, "electronic_permittivity": 3.24, "refractive_index_at_589_nm": 1.91, "refractive_index_at_589_nm_by_polarisation": {"along b": 1.85, "nearly perpendicular to the ab plane": 1.9, "at 10° from a": 1.99}, "birefringence_at_long_wavelengths": 0.15, "birefringence_at_589_nm": 0.134, "abbe_number": null, "onset_of_direct_absorption_at_1_per_μm_eV": 2.25, "onset_above_band_gap_eV": 0.02, "onset_of_direct_absorption_at_10_per_μm_eV": 2.32, "direct_absorption_at_589_nm_per_μm": 0, "efficiency_of_an_ideal_solar_cell_0.5_μm_thick_by_direct_absorption_percent": 10.6}, "ground_state": {"method": "r²SCAN+rVV10", "program": "dft", "energy_above_hull_meV_per_atom": 201, "magnetic_order": "antiferromagnetic"}, "notes_on_the_results": {"notes": ["Every transition is moved up by 1.45 eV, which makes the least direct gap 2.25 eV, as in HSE06. The band gap in HSE06 is 2.23 eV, and without phonons nothing is absorbed between the two.", "The transition across r²SCAN+rVV10's least direct gap, at the zone-boundary point k = (0, 0, 0.5), is forbidden or nearly so: its Kane energy 2|p|²/m is under 0.01 eV. No transition at that point up to 3.0 eV higher has a mean Kane energy of 1 eV. But absorption is strong just above that gap, so the transition across the least direct gap doesn't describe the edge.", "Some polarisation reaches 1 per μm at 2.25 eV, and each has done so by 2.44 eV. But they don't all reach it at once until 3.95 eV.", "Up to 9 eV, the mean ε₂, smoothed by 0.1 eV, has 5 peaks, of which the lowest in energy and the most prominent are 0.49 at 2.3 eV, 1.1 at 4.1 eV, 1.1 at 4.8 eV and 4.1 at 6.1 eV.", "The mean index doesn't rise from 656 nm to 486, where it is 1.87 and 1.81, so it has no Abbe number.", "The mean indices, the absorption, its onsets and the efficiency are from n and k averaged over the three principal polarisations, whose permittivities are the eigenvalues of the complex tensor. The electronic permittivity is the mean of those eigenvalues in the static limit, and so needn't be the mean index squared.", "Sunlight (AM1.5G) offers 10.1 mA/cm² above the band gap of 2.23 eV, of which a film 500 nm thick on a mirror, with no reflection at its front, absorbs 6.0. With only the radiative loss of a perfect absorber with that gap, a film's efficiency would be 10.6%. That is as uncertain as the absorption near the edge.", "The shift exceeds the gap that it corrects, so the strength of the absorption near the edge is uncertain. Where that absorption is strong, the index is uncertain too, even at long wavelengths. In a magnet one shift for all transitions is crude, and those within an ion's own shell, which colour many such crystals, are missing. Local fields, which are strong in a molecule or a molecular ion, would lower the index most along its bonds, and can halve the birefringence.", "The remaining notes are on the crystal's structure and ground state.", "Its volume ends 5% smaller than in the measured structure from which it began. The calculation leaves out thermal and zero-point expansion."]}, "run_times": {"this_property": ["HSE06 single point with band energies (58 atoms, 15 k-points, bands at 8 k-points, spin-polarised): 3.1 min on 32 vCPUs (Intel Xeon).", "r²SCAN+rVV10 single point with independent-particle optics (58 atoms, 60 k-points, 298 bands, k·p interpolation between the k-points, spin-polarised): 7.7 min on 16 vCPUs (Intel Xeon).", "r²SCAN+rVV10 single point with independent-particle optics (58 atoms, 60 k-points, 1 k-point for the optics, 74 empty bands, spin-polarised): 5.0 min on 16 vCPUs (Intel Xeon).", "Together these used 5.0 vCPU-hours."]}}